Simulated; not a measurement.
{"formula": "Pd5ZnSi", "space_group": "P4/mmm", "property": "electric field gradients and quadrupole couplings", "method": {"name": "r²SCAN", "program": "our DFT code", "known_error": "In our tests on 74 crystals, 83 quadrupole couplings of various elements lay typically 10% from the measured ones, and within 25% four times in five, though small ones can be far off."}, "notes": ["The gradients are for atoms at rest. Vzz is the tensor's principal value of largest size. A coupling is the size of eQVzz/h, for the isotope's tabulated quadrupole moment Q (Stone, IAEA, INDC(NDS)-0833, 2021). A site's number counts its element's sites in the structure's order."], "caution": "Some of these results are doubtful; see the notes after them.", "structure": {"cell": {"a": 3.945, "c": 6.691}, "sites": [["Pd", "1a", 0, 0, 0], ["Pd", "4i", 0, 0.5, 0.2885], ["Zn", "1c", 0.5, 0.5, 0], ["Si", "1b", 0, 0, 0.5]], "relaxed_in": "r²SCAN", "starting_structure": "a calculated one from the Alexandria database"}, "values": {"sites": {"Pd1": {"Vzz_1e21_V_per_m2": -3.87, "asymmetry": 0.0, "isotope": "105Pd", "quadrupole_coupling_size_MHz": 61.7, "highest_NQR_line_MHz": 18.5}, "Pd2": {"Vzz_1e21_V_per_m2": 1.97, "asymmetry": 0.11, "isotope": "105Pd", "quadrupole_coupling_size_MHz": 31.5, "highest_NQR_line_MHz": 9.43}, "Zn": {"Vzz_1e21_V_per_m2": -0.16, "asymmetry": 0.0, "Vzz_axis": "along c", "isotope": "67Zn", "quadrupole_coupling_size_MHz": 0.476, "highest_NQR_line_MHz": 0.143}, "Si": {"Vzz_1e21_V_per_m2": 0.06, "asymmetry": 0.0}}}, "ground_state": {"method": "r²SCAN", "program": "our DFT code", "energy_above_hull_meV_per_atom": 45, "magnetic_order": "none"}, "notes_on_the_results": {"notes": ["At Zn, a coarser mesh of k-points changes the gradient by 5%.", "The gradient at Pd1 and Pd2 is what is left of large parts that cancel. In our repeats of gradients over 0.3 × 10²¹ V/m² that passed our other checks, our DFT code's and VASP's sizes differed by over a quarter at 3 of 36 sites of Pd and 12 of 55 of Pt.", "At Pd1, Pd2 and Si, a coarser mesh of k-points may change the gradient by up to a quarter, or by 0.04 × 10²¹ V/m² where it is small."]}, "run_times": {"this_property": ["Our DFT code, r²SCAN single point with electric field gradients (7 atoms, 3,872 k-points): 16 s on 16 vCPUs (AMD EPYC).", "Our DFT code, r²SCAN single point with electric field gradients (7 atoms, 1,728 k-points): 26 s on 4 vCPUs (AMD EPYC).", "Together these used 6.0 vCPU-minutes."]}}